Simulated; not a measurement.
{"formula": "Ca2GeO4", "space_group": "Pnma", "property": "band gap", "method": {"name": "HSE06, without phonons or spin–orbit coupling, but for the values that name the coupling", "program": "dft"}, "notes": ["Coordinates of k are in the reciprocal axes of the conventional cell."], "caution": "The crystal's structure or ground state is in some doubt; see the notes after the results.", "structure": {"cell": {"a": 11.388, "b": 6.777, "c": 5.238}, "sites": [["Ca", "4a", 0, 0, 0], ["Ca", "4c", 0.2204, 0.25, 0.4923], ["Ge", "4c", 0.4039, 0.25, 0.9303], ["O", "4c", 0.0462, 0.25, 0.7125], ["O", "4c", 0.4072, 0.25, 0.2633], ["O", "8d", 0.1637, 0.5438, 0.2837]], "relaxed_in": "r²SCAN", "starting_structure": "a measured one from the Crystallography Open Database"}, "values": {"band_gap_eV": 5.46, "gap_type": "indirect", "valence_top_at": "zone-boundary point k = (0, 0, 0.5)", "conduction_bottom_at": "Γ", "least_direct_gap_eV": 5.56, "least_direct_gap_at": "Γ", "band_gap_with_spin_orbit_eV": 5.46}, "ground_state": {"method": "r²SCAN", "program": "dft", "energy_above_hull_meV_per_atom": 0, "band_gap_eV": 4.32, "magnetic_order": "none"}, "notes_on_the_results": {"notes": ["Spin–orbit coupling doesn't change the gap in r²SCAN on this structure, and so is taken not to change HSE06's.", "The remaining notes are on the crystal's structure and ground state.", "Learned potentials relaxed some other structures of this formula and put them higher, and DFT didn't calculate them, so one may still be lower."], "on_the_method": {"known_error": "In our tests on crystals other than halides to which it gave 4 to 6 eV, HSE06 missed 14 measured band gaps by 0.4 eV on average, nearly always too narrow, and 28 edges of absorption by as much, either way."}}, "run_times": {"this_property": ["HSE06 single point with band energies (28 atoms, 18 k-points, bands at 1 k-point): 77 s on 16 vCPUs (AMD EPYC).", "r²SCAN+SOC single point with band energies (28 atoms, 24 k-points, with a search for the band edges): 16 min on 16 vCPUs (Intel Xeon).", "Together these used 4.6 vCPU-hours.", "Of these, the runs added for a study of the band edges with spin–orbit coupling used 4.2 vCPU-hours."]}}